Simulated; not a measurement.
{"formula": "VCo5", "space_group": "Cmmm", "property": "magnetic ordering temperature, exchange couplings and magnons", "method": {"name": "r²SCAN linear response, with a classical Monte Carlo", "program": "The DFT code and UppASD 6.0.2"}, "notes": ["The spins are turned slightly, with all the electrons free to relax, and the energy is mapped on E = −Σ J e·e over pairs of unit vectors, so a positive J favours parallel spins.", "The Curie–Weiss temperature is much rougher than an ordering temperature, and can have the wrong sign where couplings compete.", "A coupling's neighbours are the number of such pairs that an atom of its first site has, on average.", "An element's sites are numbered as they come in the structure.", "The remaining notes are on the crystal's structure and ground state.", "r²SCAN puts the magnetic metals Cr, Fe and Co too low in energy beside many of their compounds, so one that has been made can seem unstable, most of all where that element is among its competing phases.", "r²SCAN can give a metal moments that are too large, or that the real one lacks, and can choose the wrong order."], "caution": "Some of these results are doubtful; see the notes after them.", "structure": {"cell": {"a": 3.508, "b": 10.745, "c": 3.515}, "sites": [["V", "2a", 0, 0, 0], ["Co", "2c", 0.5, 0, 0.5], ["Co", "4i", 0, 0.3319, 0], ["Co", "4j", 0, 0.1697, 0.5]], "relaxed_in": "r²SCAN", "starting_structure": "a calculated one from the Alexandria database"}, "values": {"curie_temperature_K": 1160, "mean_field_temperature_K": 1490, "curie_weiss_temperature_K": 591, "model_keeps_the_order": true, "magnon_bandwidth_meV": 692, "spin_wave_stiffness_meV_Å2": 771, "exchange_stiffness_pJ_per_m": 30, "mean_spins_with_what_they_induce_μB": {"V": 1.36, "Co1": 1.29, "Co2": 1.71, "Co3": 1.55}, "chief_couplings": [{"pair": "Co3–Co3", "distance_Å": 2.46, "neighbours": 2, "spins": "parallel", "J_meV": 12.8}, {"pair": "Co2–Co3", "distance_Å": 2.48, "neighbours": 2, "spins": "parallel", "J_meV": 45.1}, {"pair": "Co2–Co3", "distance_Å": 2.48, "neighbours": 4, "spins": "parallel", "J_meV": 22.6}, {"pair": "V–Co1", "distance_Å": 2.48, "neighbours": 4, "spins": "opposed", "J_meV": -20.8}, {"pair": "Co2–Co2", "distance_Å": 2.48, "neighbours": 2, "spins": "parallel", "J_meV": 62.8}, {"pair": "V–Co2", "distance_Å": 2.52, "neighbours": 4, "spins": "opposed", "J_meV": -29.8}, {"pair": "Co1–Co2", "distance_Å": 2.52, "neighbours": 4, "spins": "parallel", "J_meV": 28.9}, {"pair": "V–Co3", "distance_Å": 2.53, "neighbours": 4, "spins": "opposed", "J_meV": -32.5}, {"pair": "V–V", "distance_Å": 3.51, "neighbours": 2, "spins": "parallel", "J_meV": -20.2}, {"pair": "V–V", "distance_Å": 3.51, "neighbours": 2, "spins": "parallel", "J_meV": -14.5}]}, "ground_state": {"method": "r²SCAN", "program": "dft", "energy_above_hull_meV_per_atom": 55, "magnetic_order": "ferrimagnetic"}, "notes_on_the_results": {"notes": ["In this calculation it is a metal.", "All of one atom's couplings add up to: V +325, Co1 +228, Co2 +454, Co3 +375 meV. In such a sum each counts as positive where it favours this order. The model fades them out between 12 and 24 Å, and each sum is of the faded ones, though the chief couplings are given whole. In the model, parallel spins lie 129 meV per spin above this order, with the structure held.", "In the model this order is stable against every small turn, so no spiral, canting or other order lies lower.", "Couplings that oppose this order cancel 31% of those that favour it. The Monte Carlo's figure is sensitive to errors in that share. In a ferrimagnet the Curie–Weiss temperature describes only the susceptibility far above the transition, and says little about the transition itself.", "The magnons are from linear spin-wave theory without anisotropy. The higher magnons would be broadened by the electrons' spin flips.", "The response is on a k-mesh of 1,500 points, with a smearing of 0.1 eV.", "A metal's distant couplings converge slowly. In our test on 142 metals of up to 16 atoms, by the force theorem, a k-mesh 1.5 times as fine, with the couplings faded out by 36 Å, changed the mean-field temperature by a median 1%. It changed those stiffnesses and magnon speeds that we would give as values by a median 3%, and one in ten by over 14%, and it reversed the order's stability against small turns in 9 of the metals."]}, "run_times": {"this_property": ["r²SCAN single point (6 atoms, 216 k-points, spin-polarised, light settings): 12 s on 4 vCPUs (Intel Xeon).", "r²SCAN single point with exchange couplings (6 atoms, 1,500 k-points, spin-polarised): 36 min on 4 vCPUs (Intel Xeon).", "UppASD, classical Heisenberg Monte Carlo temperature scan with the model's ground state and spin waves (6 spins and 15,896 couplings per cell, supercells of some thousands of spins): 19 min on 4 vCPUs (AMD EPYC).", "Together these used 3.7 vCPU-hours."]}}